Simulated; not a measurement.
{"formula": "CuSeO3", "space_group": "Pnma", "property": "lattice thermal conductivity", "of": {"temperature_K": 600}, "method": {"name": "the phonons' Boltzmann equation with three-phonon, four-phonon and isotope scattering but none by spins, and wave-like tunnelling between branches, on forces from r²SCAN", "program": "The DFT code, phono3py 4.13 and FourPhonon 1.3, with our own scripts for the force constants", "known_error": "In our test of r²SCAN near 300 K on 7 crystals with such strongly damped phonons, it was typically a factor of 1.4 from the measured value, and mostly too low. None of those was a metal or a magnet, or held hydrogen."}, "notes": ["The crystal is taken as perfectly ordered, and any mixing of its elements on one kind of site, as in a solid solution, would usually lower the conductivity, and greatly if their masses differ widely.", "The conductivity is a mean over directions, for the perfect lattice as it is at 0 K, whether or not that survives to this temperature.", "The force constants were fitted to the forces in 70 randomly displaced supercells, with Born charges found by perturbation theory with PBEsol+U, on the crystal as relaxed in that, with a U of 7 eV on Cu.", "The forces are those of the ferromagnetic state that was calculated, at 0 K. Heat that the spins carry is left out, and so is their scattering of phonons. That scattering would lower the lattice's part, above all where the spins are disordered. In our test at 300 K, MnF₂, MnO and MnTe, and NiO and Fe₂O₃ with a U, came out at 0.7 to 1.4 times their measured conductivities, but Cr₂O₃ at 3.4 times.", "The strongest bonds set the cubic forces' share, which says little of a loosely held atom.", "The carriers' medians are weighted by the heat that each mode carries, and that of the free path needn't be the product of the other two. These medians follow whichever modes still carry the heat, so more scattering can raise them.", "Branches are counted from the lowest at each wavevector.", "The phonons' mesh has 315 wavevectors, and a listed mode's share of the heat is that of all its equivalent wavevectors together. The modes nearest Γ also stand for the longer waves that the mesh misses, so their shares, and those of the lowest frequencies, depend on the mesh.", "Tunnelling between branches is in the conductivity, and is left out of the shares of the heat and of the medians.", "The grains' walls are taken to scatter every phonon. The values by axis within one grain have the bulk crystal's tunnelling.", "An element's sites are numbered in the order in which the structure lists them.", "The heat capacity and the diffusivity too are the vibrations' alone.", "Wavevectors q are in the reciprocal axes of the conventional cell.", "The remaining notes are on the crystal's structure and ground state.", "A real form can lie above another if it is made at high pressure or temperature. DFT can also misrank two forms, as r²SCAN puts rutile above anatase, and hcp Co above bcc.", "r²SCAN binds monovalent Cu in oxides too weakly against divalent Cu and the metal, by about 0.1 eV for each Cu atom in our test against measurement. So it makes Cu₂O unstable against CuO and Cu, though the real one is stable.", "r²SCAN can choose the wrong magnetic order, or give one to a crystal that really has none."], "caution": "Some of these results are doubtful; see the notes after them.", "values": {"conductivity_W_per_m_K": 2.7, "conductivity_by_axis_W_per_m_K": {"a": 2.5, "b": 3.5, "c": 2.1}, "isotopically_pure_conductivity_W_per_m_K": 2.7, "conductivity_in_100_nm_grains_W_per_m_K": 2.3, "conductivity_by_axis_within_one_100_nm_grain_W_per_m_K": {"a": 2.1, "b": 3.1, "c": 1.8}, "frequency_below_which_heat_is_carried_in_100_nm_grains_cm-1": {"50%": 66, "90%": 210}, "percent_of_heat_by_the_lowest_three_branches_in_100_nm_grains": 64, "lattice_thermal_diffusivity_mm2_per_s": 0.82, "isochoric_heat_capacity_MJ_per_m3_K": 3.26, "heat_carriers": {"median_free_path_nm": 11, "median_speed_km_per_s": 2.4, "median_lifetime_ps": 4.0, "percent_of_heat_capacity_that_carries_half_the_heat": 1.2}, "frequency_below_which_heat_is_carried_cm-1": {"50%": 60, "90%": 178}, "percent_of_heat_by_frequency_cm-1": {"0 to 50": 37, "50 to 100": 38, "100 to 150": 11, "150 to 200": 5, "200 to 250": 2, "250 to 300": 1, "300 to 350": 2, "over 350": 5}, "percent_of_heat_by_branch": {"1": 27, "2": 24, "3": 17, "4": 4, "5": 2, "6": 1, "7 to 60": 23}, "modes_that_carry_the_most_heat": [{"branch": 2, "at": "q = (1/7, 0, 0)", "equivalent_wavevectors": 2, "frequency_cm-1": 26, "speed_km_per_s": 3.2, "lifetime_ps": 28, "percent_of_heat": 2.6}, {"branch": 2, "at": "q = (0, 1/5, 0)", "equivalent_wavevectors": 2, "frequency_cm-1": 32, "speed_km_per_s": 3.4, "lifetime_ps": 18, "percent_of_heat": 2.2}, {"branch": 2, "at": "q = (0, 1/5, 1/9)", "equivalent_wavevectors": 4, "frequency_cm-1": 35, "speed_km_per_s": 3.1, "lifetime_ps": 14, "percent_of_heat": 2.2}, {"branch": 3, "at": "q = (1/7, 1/5, 1/9)", "equivalent_wavevectors": 8, "frequency_cm-1": 66, "speed_km_per_s": 4.2, "lifetime_ps": 4.0, "percent_of_heat": 2.0}, {"branch": 1, "at": "q = (0, 1/5, 1/9)", "equivalent_wavevectors": 4, "frequency_cm-1": 29, "speed_km_per_s": 2.7, "lifetime_ps": 17, "percent_of_heat": 2.0}, {"branch": 2, "at": "q = (1/7, 0, 1/9)", "equivalent_wavevectors": 4, "frequency_cm-1": 33, "speed_km_per_s": 3.1, "lifetime_ps": 13, "percent_of_heat": 1.9}, {"branch": 2, "at": "q = (1/7, 1/5, 1/9)", "equivalent_wavevectors": 8, "frequency_cm-1": 43, "speed_km_per_s": 3.0, "lifetime_ps": 6.8, "percent_of_heat": 1.8}, {"branch": 1, "at": "q = (1/7, 0, 0)", "equivalent_wavevectors": 2, "frequency_cm-1": 17, "speed_km_per_s": 2.1, "lifetime_ps": 44, "percent_of_heat": 1.7}], "heat_capacity_weighted_anharmonic_linewidth_percent_of_frequency": 4.6, "cubic_forces_at_classical_thermal_displacements_percent_of_harmonic": 23, "four_phonon_percent_of_heat_carrying_phonons_scattering": 11, "tunnelling_percent_of_conductivity": 16}, "structure": {"cell": {"a": 6.073, "b": 7.24, "c": 5.356}, "sites": [["Cu", "4a", 0, 0, 0], ["Se", "4c", 0.0453, 0.25, 0.4937], ["O", "4c", 0.068, 0.25, 0.1664], ["O", "8d", 0.2056, 0.0685, 0.5846]], "relaxed_in": "r²SCAN", "starting_structure": "a calculated one from the Materials Project"}, "ground_state": {"method": "r²SCAN", "program": "dft", "energy_above_hull_meV_per_atom": 16, "magnetic_order": "ferromagnetic"}, "notes_on_the_results": {"notes": ["The conductivity would be 12% higher without four-phonon scattering, and unchanged in the relaxation-time approximation.", "Our own correction for the longest sound waves, which phono3py's mesh samples poorly, gives 11% of the conductivity.", "Tunnelling isn't calculated again for the mean values without four-phonon scattering, with one isotope of each element and in grains, but is held at 0.44 W/(m K).", "By the fitted force constants, the lowest optical mode at Γ is 63 cm⁻¹, moving the atoms mostly along a, with 47% of its kinetic energy on Cu, 31% on Se and 22% on O (19% on O2); and the lowest mode of the waves that double the cell, at q = (0, 0, 1/2), is 55 cm⁻¹, moving the atoms mostly along a, with 40% of its kinetic energy on Se, 39% on Cu and 21% on O (15% on O2).", "At 600 K its phonons are strongly damped. Heat then also shifts their frequencies, which is left out, and can change the value by a third or more.", "A separate calculation of its harmonic spectrum, by frozen waves, found no imaginary mode at its own wavevectors.", "The remaining notes are on the crystal's structure and ground state.", "The crystal lies 16 meV per atom above another structure of this formula, one from the Materials Project in space group Pbca.", "Without a U, the gap in r²SCAN of a compound with moments on an open d shell can be several times too narrow."]}, "run_times": {"this_property": ["Drawing of randomly displaced supercells: 2 s on 4 vCPUs (Intel Xeon).", "r²SCAN single point, 74 runs (spin-polarised): from 23 s (60 atoms, 2×2×2 k-mesh) to 2.6 min (100 atoms, 18 k-points) on 16 vCPUs, summing to 63 min.", "PBEsol+U single point, 5 runs (20 atoms, spin-polarised): from 11 s (24 k-points, light settings) to 40 s (180 k-points) on 4 vCPUs (AMD EPYC), summing to 95 s.", "PBEsol+U search for the lowest filling of the orbitals, 2 runs (20 atoms, spin-polarised, light settings): 11 s (18 k-points) and 87 s (12 k-points) on 4 vCPUs (AMD EPYC).", "PBEsol+U relaxation (20 atoms, 48 k-points, spin-polarised, 7 steps): 17 s on 16 vCPUs (AMD EPYC).", "PBEsol+U single point with band energies, 3 runs (20 atoms, 180 k-points, spin-polarised): from 14 s (bands at 15 k-points) to 22 s (bands at 73 k-points) on 16 vCPUs (AMD EPYC), summing to 54 s.", "PBEsol+U DFPT permittivity and Born charges with their ground state (20 atoms, 72 k-points, 288-point k-mesh for the field's response in a reduced basis, spin-polarised): 4.9 min on 16 vCPUs (AMD EPYC).", "phono3py and FourPhonon, phonon Boltzmann transport with three-phonon scattering and randomly sampled four-phonon processes, after a fit of force constants to given forces (20 atoms, 315 three-phonon q-points): 4.6 min on 16 vCPUs (Intel Xeon).", "Together these used 20 vCPU-hours."]}}